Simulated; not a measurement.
{"property": "capture of carriers at a defect's level", "host": "Hf₀.₅Zr₀.₅O₂ in hafnia's polar orthorhombic form, with Hf and Zr in alternate (001) planes", "formula": "HfZrO4", "space_group": "Pc", "defect": "C on a site of O next to Sr on a site of Hf", "symbol": "C_O–Sr_Hf", "level": "(+1/0)", "lies_on": "site 1 of O's 4 kinds (1 Hf and 2 Zr at a mean 2.11 Å in the crystal)", "series": ["Capture at the levels of C_O–Sr_Hf in Hf₀.₅Zr₀.₅O₂ in hafnia's polar orthorhombic form, with Hf and Zr in alternate (001) planes", "Capture at the (+1/0) level of C_O in Hf₀.₅Zr₀.₅O₂ in hafnia's polar orthorhombic form, with Hf and Zr in alternate (001) planes, alone and with a neighbouring defect", "Capture at the (+1/0) level of Sr_Hf in Hf₀.₅Zr₀.₅O₂ in hafnia's polar orthorhombic form, with Hf and Zr in alternate (001) planes, alone and with a neighbouring defect"], "method": "Every value is calculated by DFT, and not measured, in our plane-wave PAW DFT code. Each is under its method's name: the screened hybrid HSE06; DD-r²SCAN, which is r²SCAN with a share of 1/ε∞ = 0.205 of unscreened exact exchange; the middle-range hybrid HISS; or plain r²SCAN, whose gap is too narrow. The cell has 144 sites, on r²SCAN's lattice, with one mean-value k-point and smooth cutoffs centred on 510 eV (HSE06 and HISS) and 540 eV (DD-r²SCAN and r²SCAN). Each charge's start came from a search of many sites, shapes and spins in r²SCAN and HSE06, on an earlier build. HSE06 relaxed those starts. To find two states that a downhill path joins, one charge's structure is then given the other charge and relaxed. Each method relaxed both states at those spins, and followed each along the line through the minima, with closed shells kept unpolarised. Lower electronic states were searched for at both minima's structures, and not at the other points. The points take a looser SCF tolerance than the default, which moved a test's energy by under 0.2 meV. Where the carrier leaves its orbital on the defect, the difference of the two curves is extended as a straight line. Levels have Kumagai and Oba's correction (Phys. Rev. B 89, 195205), and count from that method's own band edges. The ions beyond the cell are added, as a second vibration that a point charge displaces, to the relaxation energies, Huang–Rhys factors, light, barriers and cross-sections. Cross-sections follow Alkauskas, Yan and Van de Walle (Phys. Rev. B 90, 075202), on each method's anharmonic curves. All take HSE06's electron–phonon coupling with the bands within 26 meV of the edge, uncorrected for the cell's charge, and a point charge's Sommerfeld factor at HSE06's harmonic mean mass. That analysis is by our own code. There is no spin–orbit coupling, dispersion term, vibrational entropy or narrowing of the gap by vibrations.", "lab_check": {"result": "This kind missed most of the marks that were set before it was compared with measurements. Only its levels passed. The figures are HSE06's, mostly for Si, Ge and GaN, and no gate oxide or silicon nitride was checked.", "levels": "Passed in HSE06 and DD-r²SCAN, and missed in the other two. 55 of 57 were found, and missed by 0.13 eV on average (10% of the gap), and by up to 0.67. DD-r²SCAN's missed by 0.13, HISS's by 0.18 and r²SCAN's by 0.28. Differences within a host missed by 0.14 eV, which is 90% of their mean size, though those over 0.2 eV had the right sign in 93% of pairs. The only three in oxides (Ga₂O₃ and ZnO) were all about 0.4 eV too shallow (34 to 71% of their depth). HSE06's gaps of GaN and AlN are 8% too narrow, and the other hybrids' 5 to 16% too wide. Oxides' gaps may be further off.", "relaxation_energies": "Missed. 20 were too large by 0.17 eV on average (53% of the measured mean), as an offset and not a factor, and the other hybrids' were larger still. In GaN about 0.07 eV of that comes from how the measured ones are defined. Changes within a host were good to 28%, and those over 0.1 eV had the right sign in 96% of pairs. Ten phonon energies were 37% too low, largely as they leave out the ions beyond the cell.", "light": "Missed. All 16 energies were too low, by 0.45 eV on average (17%; DD-r²SCAN's missed by 12% and HISS's by 11%) and by up to 1.3 in ZnO, though changes over 0.2 eV within a host all had the right sign. Ten widths in GaN were within 11% on average, but their order was unreliable.", "cross_sections": "Missed badly. 30 of 44 got a value. The 16 that release under three times their relaxation energy were off by a median factor of 10, and by up to 10⁵. The other 14 were off by a median factor of about 6,000, and by up to 10¹⁰ or more, nearly all too low, as were all 7 at attractive centres.", "barriers": "Missed. The cross-sections' own had a value for only 11, which missed by 0.02 eV on average, or as much as their size. Of the 16 classical barriers on the curves, 8 were under 0.1 eV, and the rest were 0.12 to 2.3 eV. So a high barrier or a small cross-section here doesn't show that the real capture is slow."}, "known_error": "A random sample, of 69 levels of 25 defects, was repeated in HSE06 in a cell about twice as large, at one k-point. In gaps over 2 eV the levels moved by 0.3% of the gap on average, the relaxation energies by 1.5% of their mean and the barriers by 5% of theirs. In narrower gaps those were 1.3%, 7% and 27%, the last mostly in a few cases. Cross-sections typically moved under twofold, but at worst by over 10⁵ (in Ge). By the later, fuller set of those repeats, about one in nine distances between the minima, and one in seven Huang–Rhys factors, moved by 10% or more. Searching 26 crossings in all coordinates changed their barriers by about 20% of their mean, and lowered 5 by over 0.1 eV. In a small cell, VASP's HSE06 repeated 172 sums of the two relaxation energies to 0.3% of their mean in the wider gaps, and to 0.5% in the narrower. In one more it ended in another electronic state, and was 55% higher. A barrier that rests on an extended curve is rough. Searching 61 defects again, with three times the random moves, found a lower state at 7 of their 183 stable charges (4%).", "definitions": "Q is the mass-weighted distance along the straight line from the higher charge's minimum (x = 0) to the lower's (x = 1). A charge's relaxation energy is its energy at the other's structure above its own minimum. Its phonon energy is from the cell's curvature along Q about that minimum, and its Huang–Rhys factor counts the phonons in its relaxation. A barrier on the curves is the least classical energy at which the two states meet, with the carrier at its band's edge. Tunnelling or a crossing off the line can make a real activation energy far lower, and a repulsive centre's field adds to it. Marcus's is (released − λ)²/4λ, for the mean relaxation energy λ, where the two are within twofold. A capture is inverted if it releases more than the final charge's relaxation energy. Light's energies are vertical ones, between the level and that band's edge. They're given where they lie in the gap and both charges keep the carrier on the defect, and don't show that it glows. A width is at half height, for a Gaussian. It takes one vibration along the line for all those in the cell, and so is narrower than they would give wherever soft and stiff ones both take part. A cross-section is for direct capture by many phonons alone, into one final structure, and is the coefficient over √(3kT/m), with the density-of-states mass. It leaves out capture through excited or hydrogen-like states, other vibrations, Auger capture and light, so a real one can be far larger. The carrier is taken to be in its band, though many oxides trap holes by themselves. A host's atom between the sites, with an empty site beside it, has sometimes just swung aside by about 1 Å, with its bonds whole. A small v is a vacancy.", "notes_with_values_in_HSE06_unless_they_name_another_method": ["In this host HSE06 traps a hole with no defect, about 0.35 eV from its band's edge. So a defect binds one only by as much as its level is deeper than that.", "Some of these results are doubtful; see the notes after them."], "band_gap_eV": {"HSE06": 5.62, "DD-r²SCAN": 6.33, "HISS": 6.49, "r²SCAN": 4.47}, "level_above_valence_band_eV": {"HSE06": 2.95, "DD-r²SCAN": 3.35, "HISS": 3.56, "r²SCAN": 2.16}, "distance_between_the_minima_u½Å": {"HSE06": 1.81, "DD-r²SCAN": 1.8, "HISS": 1.83, "r²SCAN": 1.73}, "longest_move_of_an_atom_Å": {"HSE06": 0.14, "DD-r²SCAN": 0.14, "HISS": 0.14, "r²SCAN": 0.14}, "part_of_each_relaxation_energy_from_ions_beyond_the_cell_eV": 0.29, "states": [{"charge": 1, "net_spin_μB": 1, "structure_in_HSE06": "One C lies between the sites, with 2 O at 1.39 Å and 2 Zr at 2.24 to 2.29 Å. One Sr lies on a 7-fold site of Hf, with 7 O at 2.25 to 2.87 Å. A 3-fold site of O is empty, 1.35 Å from the C and 2.05 Å from the Sr. Those two atoms are 3.32 Å apart.", "relaxation_energy_eV": {"HSE06": 1.11, "DD-r²SCAN": 1.15, "HISS": 1.21, "r²SCAN": 1.04}, "phonon_energy_meV": {"HSE06": 46, "DD-r²SCAN": 47, "HISS": 48, "r²SCAN": 46}, "Huang_Rhys_factor": {"HSE06": 21.0, "DD-r²SCAN": 22.0, "HISS": 23.0, "r²SCAN": 20.0}}, {"charge": 0, "net_spin_μB": 0, "structure_in_HSE06": "One C lies between the sites, with 2 O at 1.48 to 1.49 Å and 2 Zr at 2.11 to 2.25 Å. One Sr lies on a 7-fold site of Hf, with 7 O at 2.26 to 2.87 Å. A 3-fold site of O is empty, 1.23 Å from the C and 2.01 Å from the Sr. Those two atoms are 3.17 Å apart.", "relaxation_energy_eV": {"HSE06": 1.07, "DD-r²SCAN": 1.1, "HISS": 1.17, "r²SCAN": 0.99}, "phonon_energy_meV": {"HSE06": 45, "DD-r²SCAN": 46, "HISS": 48, "r²SCAN": 45}, "Huang_Rhys_factor": {"HSE06": 21.0, "DD-r²SCAN": 21.0, "HISS": 22.0, "r²SCAN": 19.0}}], "electron_capture": {"reaction": "C_O–Sr_Hf(+1) + e⁻ → C_O–Sr_Hf(0)", "centre": "attractive", "energy_released_eV": {"HSE06": 2.67, "DD-r²SCAN": 2.98, "HISS": 2.93, "r²SCAN": 2.3}, "Marcus's_barrier_eV": {"HSE06": 0.57, "DD-r²SCAN": 0.77, "HISS": 0.64, "r²SCAN": 0.41}, "emitted_light_eV": {"HSE06": 1.59, "DD-r²SCAN": 1.88, "HISS": 1.77, "r²SCAN": 1.31}, "its_width_at_0_K_eV": {"HSE06": 0.56, "DD-r²SCAN": 0.57, "HISS": 0.59, "r²SCAN": 0.54}, "absorbed_light_that_frees_the_carrier_eV": {"HSE06": 3.78, "DD-r²SCAN": 4.13, "HISS": 4.14, "r²SCAN": 3.34}, "doubts_on_the_cross_section": "With the coupling at C_O–Sr_Hf(+1) instead, HSE06 gives 3.5e-20 cm². An attractive centre often captures much faster through its hydrogen-like states.", "direct_multiphonon_cross_section_at_300_K_cm²": {"HSE06": 8.3e-19, "DD-r²SCAN": 1.2e-20, "HISS": 1.7e-19, "r²SCAN": 2.5e-17}, "its_range_among_the_hybrids_in_decades": 1.8, "in_HSE06": {"coupling_eV_per_u½Å": 0.074, "coupling_taken_at": "C_O–Sr_Hf(0)", "Sommerfeld_factor_at_300_K": 9.2, "coefficient_at_300_K_cm³_per_s": 7.2e-12, "cross_section_cm²": {"150 K": 3.3e-19, "450 K": 3.8e-18}, "its_activation_energy_near_300_K_eV": 0.08}}, "hole_capture": {"reaction": "C_O–Sr_Hf(0) + h⁺ → C_O–Sr_Hf(+1)", "centre": "neutral", "energy_released_eV": {"HSE06": 2.95, "DD-r²SCAN": 3.35, "HISS": 3.56, "r²SCAN": 2.16}, "Marcus's_barrier_eV": {"HSE06": 0.79, "DD-r²SCAN": 1.1, "HISS": 1.19, "r²SCAN": 0.32}, "emitted_light_eV": {"HSE06": 1.84, "DD-r²SCAN": 2.2, "HISS": 2.36, "r²SCAN": 1.13}, "its_width_at_0_K_eV": {"HSE06": 0.58, "DD-r²SCAN": 0.6, "HISS": 0.61, "r²SCAN": 0.56}, "absorbed_light_that_frees_the_carrier_eV": {"HSE06": 4.02, "DD-r²SCAN": 4.45, "HISS": 4.73, "r²SCAN": 3.16}, "doubts_on_the_cross_section": "With the coupling at C_O–Sr_Hf(0) instead, HSE06 gives 1.5e-21 cm².", "direct_multiphonon_cross_section_at_300_K_cm²": {"HSE06": 2.6e-20, "DD-r²SCAN": 1.2e-22, "HISS": 2.1e-23, "r²SCAN": 1.7e-16}, "its_range_among_the_hybrids_in_decades": 3.1, "in_HSE06": {"coupling_eV_per_u½Å": 0.12, "coupling_taken_at": "C_O–Sr_Hf(+1)", "Sommerfeld_factor_at_300_K": 1.0, "coefficient_at_300_K_cm³_per_s": 1.9e-13, "cross_section_cm²": {"150 K": 4.7e-21, "450 K": 2.3e-19}, "its_activation_energy_near_300_K_eV": 0.11}}, "agreement_between_methods": {"the_level_lies": {"in the gap's upper half": "HSE06, DD-r²SCAN and HISS", "in the gap's lower half": "r²SCAN"}, "the_lower_barrier_on_the_curves_is": {"the electron's": "HSE06, DD-r²SCAN and HISS", "the hole's": "r²SCAN"}, "the_electron's_capture_is": {"inverted": "HSE06, DD-r²SCAN, HISS and r²SCAN"}, "the_hole's_capture_is": {"inverted": "HSE06, DD-r²SCAN, HISS and r²SCAN"}, "range_of_λ_among_the_hybrids_as_percent_of_its_mean": 8}, "atoms_in_HSE06": {"orbital_that_takes_the_carrier": "By Löwdin's projections at x = 0.5 and one k-point, which can make like atoms differ, it has 42% on C1 (mostly p), 19% on Zr1 (mostly d), 8% on O1 (mostly p), 8% on Zr2 (mostly d) and 7% on O2 (mostly p), and 2% on the half of the atoms that is furthest from the defect.", "bonds_and_near_distances_that_change_most_Å_from_+1_to_0": ["Zr1–C1 2.240 → 2.109", "O2–C1 1.391 → 1.485", "O1–C1 1.388 → 1.481", "Zr3–O2 2.724 → 2.636", "O1–Hf2 2.452 → 2.367", "O1–Hf1 2.230 → 2.161"], "columns": "atom | place at x = 0, in Å from the defect's middle | move to x = 1, in Å | moments at x = 0 and 1, in μB | Bader charges likewise", "nearest_atoms": ["C1 | 0.80 0.66 1.15 | -0.07 -0.10 -0.05 | 0.40 0.00 | 0.52 -0.04", "Sr1 | -0.70 -0.78 -1.44 | 0.01 0.01 0.04 | 0.02 0.00 | 1.60 1.60", "O2 | 1.99 0.74 0.43 | 0.04 0.04 -0.01 | 0.11 0.00 | -1.29 -1.25", "Zr1 | 1.81 -1.33 0.99 | -0.03 0.07 0.00 | 0.16 0.00 | 2.58 2.50", "Zr2 | -1.06 2.00 1.07 | 0.04 -0.03 0.01 | 0.05 0.00 | 2.65 2.63", "O3 | -1.60 1.05 -2.40 | -0.01 -0.02 0.00 | 0.00 0.00 | -1.35 -1.35", "O4 | -2.12 -2.00 -0.10 | -0.01 -0.01 -0.01 | 0.00 0.00 | -1.37 -1.37", "O5 | 1.23 0.25 -2.38 | -0.01 0.01 -0.01 | 0.00 0.00 | -1.35 -1.36", "O6 | 0.64 -2.40 -0.21 | 0.00 -0.03 0.00 | 0.01 0.00 | -1.36 -1.37", "O7 | -2.31 -1.99 -2.83 | -0.01 0.00 0.00 | 0.00 0.00 | -1.37 -1.37", "O8 | -2.50 0.74 0.19 | -0.01 0.00 0.00 | 0.01 0.00 | -1.39 -1.40", "O9 | 0.58 -2.38 -2.87 | 0.00 0.01 0.00 | 0.00 0.00 | -1.38 -1.38", "O10 | 0.41 2.90 2.35 | 0.00 0.02 0.00 | 0.02 0.00 | -1.38 -1.38", "Hf1 | 2.05 1.95 3.61 | -0.03 -0.03 -0.03 | 0.02 0.00 | 2.78 2.78", "Hf2 | -0.71 -0.91 3.57 | 0.03 0.01 -0.02 | 0.01 0.00 | 2.78 2.78", "Zr3 | 4.38 1.86 1.10 | -0.04 -0.01 -0.01 | 0.01 0.00 | 2.72 2.72"]}, "curves_in_HSE06": {"columns": "x | Q in u½Å | the cell's energy in eV above its own minimum, of C_O–Sr_Hf(+1) | of C_O–Sr_Hf(0). Brackets mark a point that the curve leaves out, as one charge's electrons are changing their state there or before it, and a dash one that wasn't obtained.", "points": ["-1.82 | -3.30 | 2.573 | (5.348)", "-1.32 | -2.38 | 1.387 | 3.866", "-0.85 | -1.54 | 0.595 | 2.576", "-0.41 | -0.74 | 0.139 | 1.532", "0.00 | 0.00 | 0.000 | 0.785", "0.25 | 0.45 | 0.052 | 0.445", "0.50 | 0.90 | 0.209 | 0.199", "0.75 | 1.36 | 0.468 | 0.050", "1.00 | 1.81 | 0.829 | 0.000", "1.42 | 2.57 | 1.651 | 0.141", "1.86 | 3.37 | 2.798 | 0.601", "2.32 | 4.19 | 4.217 | 1.399", "2.79 | 5.06 | (5.542) | 2.597"]}, "host_crystal": {"primitive_cell_Å": ["0.0000 5.0511 0.0000", "-0.0077 0.0000 5.0781", "5.2654 0.0000 -0.0080"], "supercell_matrix": [[-2, 1, -1], [1, -2, -1], [-1, -2, 1]], "nearest_image_Å": 12.5, "means_over_directions_in_r²SCAN": {"optical_permittivity": 4.88, "static_permittivity": 23.6, "mean_longitudinal_optical_phonon_meV": 83}, "masses_of_one_band_and_valley_in_HSE06": {"electron": {"density_of_states": 1.8, "harmonic_mean": 1.8}, "hole": {"density_of_states": 2.5, "harmonic_mean": 1.7}}}, "notes_on_the_results": {"notes_with_values_in_HSE06_unless_they_name_another_method": ["In C_O–Sr_Hf(+1), C has left its site.", "C_O–Sr_Hf(+1) is never the lowest charge (a negative U), by at least 0.07 eV: +2 and 0 are equal at 3.03 eV from the valence band's edge, though their lowest states and its own aren't all on one kind of site.", "In C_O–Sr_Hf(0), C has left its site."]}, "run_times": ["HSE06 relaxation and search for lower electronic states in our DFT code, 3 runs (144 atoms): 28 to 40 s each on one H100.", "HSE06 in our DFT code: both charges' relaxations, the points of both curves, and the searches for lower electronic states (144 atoms): 256 s on one H100.", "HSE06 relaxation of the perfect supercell, and band edges in the primitive cell, in our DFT code (144 atoms): 24 s on one H200.", "HSE06 electron–phonon couplings with the band edges in our DFT code (144 atoms): 144 s on one H100.", "DD-r²SCAN in our DFT code: both charges' relaxations, the points of both curves, and the searches for lower electronic states (144 atoms): 280 s on one H100.", "DD-r²SCAN relaxation of the perfect supercell, and band edges in the primitive cell, in our DFT code (144 atoms): 24 s on one H200.", "HISS in our DFT code: both charges' relaxations, the points of both curves, and the searches for lower electronic states (144 atoms): 348 s on one H100.", "HISS relaxation of the perfect supercell, and band edges in the primitive cell, in our DFT code (144 atoms): 34 s on one H200.", "r²SCAN in our DFT code: both charges' relaxations, the points of both curves, and the searches for lower electronic states (144 atoms): 1,026 s on 32 vCPUs (Intel Xeon 6975P-C).", "r²SCAN relaxation of the perfect supercell, and band edges in the primitive cell, in our DFT code (144 atoms): 17 s on 32 vCPUs (AMD EPYC)."]}